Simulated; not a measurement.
{"formula": "C6H15BaO13P3", "space_group": "P-1", "property": "refractive index and optical absorption", "method": {"name": "r²SCAN+rVV10 by independent particles, moved to HSE06's gap, without excitons, local fields, phonons or spin–orbit coupling", "program": "dft", "known_error": "In our tests on 54 crystals with direct gaps over 1.2 eV, it missed the refractive index measured below the gap by 3% on average, while Abbe numbers were about a quarter too high, and absorption near the edge was often only half the measured."}, "notes": ["Local fields would lower the index and the absorption most for light polarised perpendicular to its chains.", "Coordinates of k are in the reciprocal axes of the conventional cell.", "The remaining notes are on the crystal's structure and ground state.", "The gap in r²SCAN+rVV10 is typically 20 to 30% too narrow, by our tests."], "structure": {"cell": {"a": 7.172, "b": 11.08, "c": 11.073, "alpha": 65.74, "beta": 74.04, "gamma": 73.32}, "sites": [["Ba", "2i", 0.147, 0.3574, 0.2654], ["H", "2i", 0.113, 0.8365, 0.463], ["H", "2i", 0.0923, 0.0685, 0.5227], ["H", "2i", 0.1261, 0.6642, 0.2165], ["H", "2i", 0.1543, 0.0226, 0.2162], ["H", "2i", 0.1674, 0.1928, 0.7897], ["H", "2i", 0.1855, 0.8527, 0.7334], ["H", "2i", 0.2108, 0.4513, 0.5163], ["H", "2i", 0.3078, 0.3529, 0.9181], ["H", "2i", 0.3013, 0.6228, 0.5379], ["H", "2i", 0.2506, 0.2975, 0.5422], ["H", "2i", 0.337, 0.4876, 0.662], ["H", "2i", 0.3507, 0.6284, 0.8425], ["H", "2i", 0.4461, 0.7813, 0.9723], ["H", "2i", 0.4862, 0.5028, 0.8141], ["H", "2i", 0.4853, 0.8434, 0.3911], ["C", "2i", 0.1465, 0.1216, 0.0042], ["C", "2i", 0.1962, 0.0116, 0.1188], ["C", "2i", 0.2047, 0.1074, 0.8789], ["C", "2i", 0.3019, 0.888, 0.1083], ["C", "2i", 0.3142, 0.9855, 0.8671], ["C", "2i", 0.3615, 0.8761, 0.9821], ["P", "2i", 0.0262, 0.2854, 0.012], ["P", "2i", 0.346, 0.7388, 0.2546], ["P", "2i", 0.4064, 0.9686, 0.7059], ["O", "2i", 0.0075, 0.1491, 0.4731], ["O", "2i", 0.0781, 0.6327, 0.1062], ["O", "2i", 0.0933, 0.7273, 0.8488], ["O", "2i", 0.1577, 0.6752, 0.2944], ["O", "2i", 0.2021, 0.3538, 0.9991], ["O", "2i", 0.2301, 0.3863, 0.4734], ["O", "2i", 0.2371, 0.5518, 0.609], ["O", "2i", 0.2405, 0.9335, 0.6656], ["O", "2i", 0.3462, 0.774, 0.3731], ["O", "2i", 0.4019, 0.1283, 0.2895], ["O", "2i", 0.4129, 0.1142, 0.5996], ["O", "2i", 0.4687, 0.3552, 0.785], ["O", "2i", 0.4884, 0.583, 0.8288]], "relaxed_in": "r²SCAN+rVV10", "starting_structure": "a measured one from the Crystallography Open Database"}, "values": {"refractive_index_at_long_wavelengths": 1.66, "electronic_permittivity": 2.75, "refractive_index_at_589_nm": 1.68, "refractive_index_at_589_nm_by_polarisation": {"at 17° from a": 1.57, "nearly perpendicular to the ab plane": 1.73, "at 32° from b": 1.74}, "birefringence_at_long_wavelengths": 0.145, "birefringence_at_589_nm": 0.165, "abbe_number": 35, "onset_of_direct_absorption_at_1_per_μm_eV": 5.24, "onset_above_band_gap_eV": 0.45, "onset_of_direct_absorption_at_10_per_μm_eV": 5.33, "direct_absorption_at_589_nm_per_μm": 0, "efficiency_of_an_ideal_solar_cell_0.5_μm_thick_by_direct_absorption_percent": 0.0}, "ground_state": {"method": "r²SCAN+rVV10", "program": "dft", "energy_above_hull_meV_per_atom": 96, "magnetic_order": "none"}, "notes_on_the_results": {"notes": ["Every transition is moved up by 0.77 eV, which makes the least direct gap 4.79 eV, as in HSE06. That is also its band gap.", "The transition across r²SCAN+rVV10's least direct gap, at the zone-boundary point k = (0, 0.5, 0.5), is forbidden or nearly so: its Kane energy 2|p|²/m is under 0.01 eV. The first transition at that point whose mean Kane energy is 1 eV or more lies 0.64 eV higher.", "Direct absorption that is under 1 per μm, but can still matter in a thick piece, begins at the least direct gap of 4.79 eV.", "Some polarisation reaches 1 per μm at 5.10 eV, and at 5.60 eV all of them do, a spread of 0.51 eV. The first polarisation lies at 42° from b and the last at 8° from a, 74° apart.", "Up to 12 eV, the mean ε₂, smoothed by 0.1 eV, has a peak of 5.2 at 5.6 eV.", "The onsets share the error of HSE06's gap. In our tests on crystals other than halides to which it gave 4 to 6 eV, HSE06 missed 14 measured band gaps by 0.4 eV on average, nearly always too narrow, and 28 edges of absorption by as much, either way."]}, "run_times": {"this_property": ["HSE06 single point with band energies (76 atoms, 8 k-points, bands at 4 k-points): 49 s on 32 vCPUs (AMD EPYC).", "r²SCAN+rVV10 single point with independent-particle optics (76 atoms, 24 k-points, 335 bands, k·p interpolation between the k-points): 70 s on 16 vCPUs (AMD EPYC).", "r²SCAN+rVV10 single point with independent-particle optics (76 atoms, 24 k-points, 1 k-point for the optics, 125 empty bands): 58 s on 16 vCPUs (AMD EPYC).", "Together these used 60 vCPU-minutes."]}}